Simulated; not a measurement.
{"formula": "La2SiO4I2", "space_group": "P-1", "property": "band gap under pressure", "method": {"name": "r²SCAN+rVV10, from cells of slightly less and more volume with the shape and atoms relaxed, at 0 K", "program": "dft", "known_error": "In our tests of r²SCAN on nine mostly stiff crystals without moments, the gap's dE/d ln V was on average 1.0 eV from the measured one and its dE/dP 7 meV per GPa, though a soft crystal's error per GPa can be many times that."}, "notes": ["Its molecules, chains or layers are only weakly bound to one another, so the modulus, and any slope per GPa, is rough.", "The slopes leave out spin–orbit coupling, which can change them.", "The remaining notes are on the crystal's structure and ground state.", "The gap in r²SCAN+rVV10 is typically 20 to 30% too narrow, by our tests.", "With spin–orbit coupling a gap in r²SCAN+rVV10 is usually too narrow, so it needn't be nearer the real one than the gap without."], "caution": "Some of these results are doubtful; see the notes after them.", "values": {"gap_slope_with_pressure_meV_per_GPa": 25.0, "gap_slope_with_log_volume_eV": -0.57, "least_direct_gap_slope_with_log_volume_eV": -0.57, "hydrostatic_bulk_modulus_GPa": 22.9}, "structure": {"cell": {"a": 8.443, "b": 8.555, "c": 11.933, "alpha": 109.26, "beta": 99.2, "gamma": 90.04}, "sites": [["La", "2i", 0.1378, 0.2824, 0.309], ["La", "2i", 0.2141, 0.0694, 0.6309], ["La", "2i", 0.2765, 0.782, 0.3089], ["La", "2i", 0.3457, 0.5704, 0.6316], ["Si", "2i", 0.0552, 0.6963, 0.4767], ["Si", "2i", 0.4338, 0.1968, 0.477], ["O", "2i", 0.0548, 0.8556, 0.4303], ["O", "2i", 0.1244, 0.7639, 0.6222], ["O", "2i", 0.125, 0.3744, 0.5339], ["O", "2i", 0.183, 0.5776, 0.4064], ["O", "2i", 0.2741, 0.0779, 0.4074], ["O", "2i", 0.3905, 0.8732, 0.5332], ["O", "2i", 0.4132, 0.356, 0.4305], ["O", "2i", 0.4306, 0.2643, 0.6226], ["I", "2i", 0.0155, 0.0949, 0.8622], ["I", "2i", 0.1462, 0.5453, 0.8414], ["I", "2i", 0.3524, 0.4061, 0.1374], ["I", "2i", 0.49, 0.9579, 0.1606]], "relaxed_in": "r²SCAN+rVV10", "starting_structure": "a calculated one from the Materials Project"}, "ground_state": {"method": "r²SCAN+rVV10", "program": "dft", "energy_above_hull_meV_per_atom": 7, "band_gap_eV": 3.66, "band_gap_with_spin_orbit_eV": 3.45, "magnetic_order": "none"}, "notes_on_the_results": {"notes": ["With 2% less and more volume (steps of 0.02 in ln V), and the shape and atoms relaxed, the pressure changes by +0.52 and −0.40 GPa, which is a bulk modulus of 22.9 GPa. Each 1% of volume changes a by 0.14%, b by 0.07% and c by 0.67%, and the angles too.", "The r²SCAN+rVV10 gap changes by +13 meV when squeezed and by −10 meV when stretched, so dE/d ln V is −0.57 eV and dE/dP is 25.0 meV per GPa.", "The gap stays direct, so the least direct gap has nearly the same slope.", "A slope of under 1 eV in the volume is within the method's error, so even its sign is unsure.", "The remaining notes are on the crystal's structure and ground state.", "The ground state's band edges weren't searched for again with spin–orbit coupling, so its gap with that may be too wide."]}, "run_times": {"this_property": ["r²SCAN+rVV10 relaxation in a fixed cell, 11 runs (36 atoms, 54 k-points): from 35 s (1 step) to 3.0 min (5 steps) on 16 vCPUs (Intel Xeon), summing to 22 min.", "r²SCAN+rVV10 single point with band energies, 3 runs (36 atoms, 12 k-points): from 39 s to 47 s (both of those: bands at 37 k-points) on 16 vCPUs (Intel Xeon), summing to 2.1 min.", "Together these used 6.5 vCPU-hours."]}}